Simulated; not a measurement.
{"formula": "Fr2LiLuCl6", "space_group": "Fm-3m", "property": "band gap", "method": {"name": "HSE06, without phonons or spin–orbit coupling, but for the values that name the coupling", "program": "dft"}, "notes": ["The change that spin–orbit coupling makes to the gap is from HSE06 made self-consistent with it.", "The remaining notes are on the crystal's structure and ground state.", "Nearly all the compounds of Fr from which the hull is built are copies of like elements' compounds, so a missing competing phase is likelier than usual."], "values": {"band_gap_eV": 6.77, "gap_type": "direct", "valence_top_at": "Γ", "conduction_bottom_at": "Γ", "least_direct_gap_eV": 6.77, "band_gap_with_spin_orbit_eV": 6.63, "least_direct_gap_with_spin_orbit_eV": 6.63}, "structure": {"cell": {"a": 10.394}, "sites": [["Fr", "8c", 0.25, 0.25, 0.25], ["Li", "4a", 0, 0, 0], ["Lu", "4b", 0.5, 0.5, 0.5], ["Cl", "24e", 0.2515, 0, 0]], "relaxed_in": "r²SCAN+rVV10", "starting_structure": "a guess, made by putting other elements into another crystal's structure, with its cell estimated from like compounds, by learned potentials and a fit to DFT's volumes"}, "ground_state": {"method": "r²SCAN+rVV10", "program": "dft", "energy_above_hull_meV_per_atom": 0, "band_gap_eV": 5.82, "band_gap_with_spin_orbit_eV": 5.69, "magnetic_order": "none"}, "notes_on_the_results": {"on_the_method": {"known_error": "In our tests on 19 halides to which it gave over 6 eV, HSE06 was 2 eV narrower than the measured gap on average."}}, "run_times": {"this_property": ["HSE06 single point with band energies (10 atoms, 16 k-points, bands at 2 k-points): 10 s on 16 vCPUs (Intel Xeon).", "HSE06 single point (10 atoms, 16 k-points): 7 s on 16 vCPUs (AMD EPYC).", "HSE06+SOC single point (10 atoms, 16 k-points): 2.0 min on 32 vCPUs (Intel Xeon).", "Together these used 69 vCPU-minutes."]}}